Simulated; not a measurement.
{"formula": "NaCa4(BO3)3", "space_group": "Ama2", "property": "band gap under pressure", "method": {"name": "r²SCAN, from cells of slightly less and more volume with the shape and atoms relaxed, at 0 K", "program": "dft", "known_error": "In our tests of r²SCAN on nine mostly stiff crystals without moments, the gap's dE/d ln V was on average 1.0 eV from the measured one and its dE/dP 7 meV per GPa, though a soft crystal's error per GPa can be many times that."}, "notes": ["The remaining notes are on the crystal's structure and ground state.", "The gap in r²SCAN is typically 20 to 30% too narrow, by our tests."], "structure": {"cell": {"a": 10.655, "b": 11.205, "c": 6.469}, "sites": [["Na", "4b", 0.25, 0.0727, 0.0051], ["Ca", "4a", 0, 0, 0.4318], ["Ca", "4b", 0.25, 0.3497, 0.205], ["Ca", "8c", 0.0282, 0.2861, 0.5719], ["B", "4a", 0, 0, 0.8558], ["B", "4b", 0.25, 0.1217, 0.4189], ["B", "4b", 0.25, 0.3286, 0.7792], ["O", "4a", 0, 0, 0.0672], ["O", "4b", 0.25, 0.0458, 0.5828], ["O", "4b", 0.25, 0.3602, 0.5744], ["O", "8c", 0.0284, 0.3964, 0.2506], ["O", "8c", 0.1389, 0.161, 0.3255], ["O", "8c", 0.1386, 0.3107, 0.885]], "relaxed_in": "r²SCAN", "starting_structure": "a measured one from the Crystallography Open Database"}, "values": {"gap_slope_with_pressure_meV_per_GPa": 65.4, "gap_slope_with_log_volume_eV": -6.29, "least_direct_gap_slope_with_log_volume_eV": -6.28, "hydrostatic_bulk_modulus_GPa": 96.2}, "ground_state": {"method": "r²SCAN", "program": "dft", "energy_above_hull_meV_per_atom": 3, "band_gap_eV": 4.86, "magnetic_order": "none"}, "notes_on_the_results": {"notes": ["With 2% less and more volume (steps of 0.02 in ln V), and the shape and atoms relaxed, the pressure changes by +2.04 and −1.80 GPa, which is a bulk modulus of 96.2 GPa. Each 1% of volume changes a by 0.23%, b by 0.47% and c by 0.29%.", "The r²SCAN gap changes by +125 meV when squeezed and by −126 meV when stretched, so dE/d ln V is −6.29 eV and dE/dP is 65.4 meV per GPa.", "The least direct gap changes by +126 meV when squeezed and by −125 meV when stretched, so its dE/d ln V is −6.28 eV and its dE/dP is 65.3 meV per GPa."]}, "run_times": {"this_property": ["r²SCAN relaxation in a fixed cell, 8 runs (34 atoms, 108 k-points): from 23 s (1 step) to 50 s (6 steps) on 16 vCPUs (AMD EPYC), summing to 4.7 min.", "r²SCAN single point with band energies, 3 runs (34 atoms, 24 k-points, bands at 23 k-points): 13 to 14 s each on 16 vCPUs (AMD EPYC), summing to 40 s.", "Together these used 86 vCPU-minutes."]}}